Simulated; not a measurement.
{"step": "RhCl(PF3)2* + SiH3* → Rh(PF3)2* + SiH3Cl*", "face": "Rh(100)", "about": "Part of a network of reactions for the thermal atomic layer deposition of Rh on itself. The slab was cut from the crystal at rev-vdW-DF2's lattice (a = 3.811 Å), and is 7.6 Å thick, with its lowest 60% of atoms held. In rev-vdW-DF2 its surface energy is 14% above that of the lowest face that was tried, (111). In rev-vdW-DF2's tests of this slab with Cl, CO and an adatom, a finer k-mesh than the energies' moved an energy of adsorption by up to 0.01 eV (0.6%), a wider cell (where the site was the same) by 0.007 eV (0.4%), and more held layers by 0.02 eV (1.1%), where the percentages are of those energies' mean size.", "method": "Plane-wave PAW DFT in our DFT code. rev-vdW-DF2 made the structures and vibrations, from starts that learned potentials proposed, and r²SCAN+rVV10, optB88-vdW and RPBE are single points on those structures. optB88-vdW is close kin to rev-vdW-DF2, so their agreement shows little, and RPBE has no dispersion, so it binds large fragments too weakly. A star marks what is adsorbed. Each fragment is alone in its cell on a clean face, where a film that grows is crowded and rough. Energies are electronic, with no zero-point energy unless they say so. The slab is Rh125, with its lowest 75 atoms held, in a cell of 1.82 nm² by 25 Å, with a dipole correction. Its k-mesh is 2×2 shifted for structures and 3×3 shifted for energies, which are extrapolated from a Gaussian smearing of 0.2 eV. Each energy had a search for lower electronic states. rev-vdW-DF2's also tested for a magnet, and the other methods have spin only where it found one. Reactants and products are each at their lowest found, and apart, from runs that aren't among those timed here. For a metal complex that any cycle doses, a whole silane, H2, O2, O3 and N2O, that is only among the forms in which it lands from the gas.", "search": "The learned potential PET-MAD began 36 scans and 80 guesses with the bonds half made, and refined the lowest.", "known_errors": ["Against 9 binding energies of H, O and small molecules on Ru, Rh and Ir, derived from measurements, the mean absolute error was 0.33 eV (29% of the mean size) in rev-vdW-DF2, 0.49 (43%) in r²SCAN+rVV10, 0.33 (29%) in optB88-vdW and 0.29 (25%) in RPBE. In rev-vdW-DF2, all of them were too strong. RPBE's error is mostly that of NH₃ and two alkanes, which it binds too weakly or not at all. In rev-vdW-DF2, 7 differences between them of over 0.2 eV (0.61 on average) were 25% off, and 100% had the right sign. So rev-vdW-DF2 missed our pass mark (0.2 eV and 25%, with differences under 50% off and 85% right in sign). Trends between faces are barely tested. No measured case had a halogen, a precursor or a large ligand, or was on Mo or a compound.", "In all 26 whole reactions that were checked against tabulated enthalpies (of metal halides, carbonyls and RuO₄), all four methods put the way from the gaseous precursor to the film too far uphill, by a mean 1.6 to 1.9 eV a molecule (47% to 57% of the mean size). Their spread doesn't show this error, and how it's shared among the steps is unknown.", "A random 162 steps were searched again on PET-MAD alone, about three times as hard and from another seed. In rev-vdW-DF2 its top was over 0.1 eV lower (about 14% of a typical barrier) in 24, and that much higher in 11. Only 10 of the lower ones were converged saddles that lead to the products, and those were at most 0.5 eV lower.", "As a test of the program alone, VASP made r²SCAN+rVV10 single points on the same structures for 1099 steps of smaller fragments without spin. Its barriers differed from our DFT code's by a mean 0.004 eV (0.6% of their mean size), and by at most 0.03."], "outcome": "Its barrier is unknown, which doesn't show that the step is slow. The search with the potential found no path from these reactants to these products.", "notes": ["SiH3* has no energy, as it relaxed to SiH* + 2 H*.", "SiH3Cl* has no energy, as it relaxed to SiCl* + 3 H*.", "Whatever has over nine atoms other than H is in a wider cell than the rest. Each energy is taken against its own cell's clean slab."], "doubts": ["Some of these results are doubtful; see the notes after them."], "notes_on_the_results": {"doubts": ["RhCl(PF3)2* is 0.17 eV higher in rev-vdW-DF2 in the lowest pose found with no bond past the usual limit.", "Rh(PF3)2* has a ligand that touches its Rh only by another atom than the usual P, which is 3.09 Å away.", "Rh(PF3)2* has a ligand that touches its Rh only by another atom than the usual P, which is 3.09 Å away."]}, "run_times": ["a search for a fragment's poses with the learned potential PET-MAD (135 atoms): 3,887 s on 16 vCPUs (Intel Xeon).", "a search for a step's saddles with the learned potential PET-MAD (139 atoms): 2,420 s on 16 vCPUs (AMD EPYC)."]}